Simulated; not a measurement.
{"formula": "Ag2Zr(BO3)2", "space_group": "C2/m", "property": "orbital make-up of the electronic states", "method": {"name": "r²SCAN, with Löwdin's projections of the states", "program": "our DFT code", "known_error": "In our tests on 61 crystals, our DFT code and VASP agreed within 0.05 eV on a centre and 1 point on a share nine times in ten, but another choice of orbitals often changes a share by 10 to 60% of itself, and typically moves a centre by 0.1 eV, or by 0.3 for an early metal's d and 0.7 for a metal's p."}, "notes": ["Our DFT code projects the states on free atoms' orbitals, made orthogonal by Löwdin's method, and our own script averages over energy, so counts and shares are approximate.", "A shell's centre is the mean energy of the middle 80% of its filled states, over all its element's atoms, and its marks are the means around their 10% and 90% points. Its count includes its share of the bonds, so a formally empty shell has one too.", "What a shell has below the lowest energy that is counted, as in the 2s bands of N, O and F, is left out, so its count can be short.", "Energies are from the valence-band top, and states are counted down to −12 eV. A shell may have gaps between its marks, so its centre is a mean and needn't be a level. Weight in a distant band can pull a mark far out, and the centre too.", "The shares of the highest filled and the lowest empty state are means over any states that are degenerate with them. Those within 0.3 eV can differ, since a flatter band nearby can outweigh that state.", "The remaining notes are on the crystal's structure and ground state.", "r²SCAN puts Cu's and Ag's filled d levels too high, so such a compound's gap is typically 0.8 to 1.5 eV too narrow, and can close."], "caution": "Some of these results are doubtful; see the notes after them.", "values": {"filled_shells": {"Ag 4d": {"electrons_per_atom": 9.9, "centre_eV": -1.6, "lower_mark_eV": -3.0, "upper_mark_eV": -0.6}, "Zr 4d": {"electrons_per_atom": 1.8, "centre_eV": -4.55, "lower_mark_eV": -7.0, "upper_mark_eV": -1.8}, "B 2p": {"electrons_per_atom": 1.0, "centre_eV": -5.14, "lower_mark_eV": -6.2, "upper_mark_eV": -3.0}, "O 2p": {"electrons_per_atom": 5.0, "centre_eV": -3.46, "lower_mark_eV": -6.4, "upper_mark_eV": -0.7}}, "shares_within_0.3_eV_of_the_valence_band_top_percent": {"O 2p": 63, "Ag 4d": 35, "Zr 4d": 1, "the rest": 1}, "shares_within_0.3_eV_of_the_conduction_band_bottom_percent": {"O 2p": 4, "Zr 4d": 3, "B 2p": 1, "Ag 4d": 1, "the rest": 90}, "shares_of_the_highest_filled_state_percent": {"O 2p": 67, "Ag 4d": 32, "the rest": 1}, "shares_of_the_lowest_empty_state_percent": {"Zr 4d": 3, "O 2p": 2, "B 2p": 1, "Ag 4d": 1, "the rest": 93}}, "structure": {"cell": {"a": 9.078, "b": 5.266, "c": 6.596, "beta": 124.36}, "sites": [["Ag", "4i", 0.1889, 0, 0.6348], ["Zr", "2a", 0, 0, 0], ["B", "4i", 0.4375, 0, 0.2256], ["O", "4i", 0.2744, 0, 0.1885], ["O", "8j", 0.0232, 0.2756, 0.2457]], "relaxed_in": "r²SCAN", "starting_structure": "a calculated one from the Alexandria database"}, "ground_state": {"method": "r²SCAN", "program": "our DFT code", "energy_above_hull_meV_per_atom": 50, "magnetic_order": "none"}, "notes_on_the_results": {"notes": ["The rest of the states lies in shells that aren't named, such as most elements' outer s, or in no orbital, as between the atoms. At the conduction-band bottom it is so large that the named shells are a poor description. Most metals' empty p shells aren't projected on, so their neighbours' counts and shares take in part of that weight."]}, "run_times": {"this_property": ["Our DFT code, r²SCAN single point with density of states (11 atoms, 6×6×6 k-mesh, 14×14×14 k-mesh for the density of states): 25 s on 16 vCPUs (AMD EPYC)."]}}